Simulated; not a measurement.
{"material": "LaPd₅ on InGaP₂(001)", "family": "metallic compounds on III–V and II–VI semiconductors", "design": {"semiconductor": "InGaP2", "face": "(001)", "contact": "LaPd5"}, "name": "LaPd₅ on InGaP₂(001)", "semiconductor": "InGaP2", "semiconductor_face": "(001)", "contact": "LaPd5", "contact_structure": "relaxed from COD 1522597", "contact_space_group": "P6/mmm", "spin": "none, so any magnetic order is left out", "terminating_element": null, "segregated_element": null, "method": "Periodic cells of alternating semiconductor and contact, each with two interfaces and its own orientation of the contact, which takes the strain. The learned potential PET-MAD chose each cell's endings and arrangement. Our DFT code then relaxed all but the semiconductor's middle in r²SCAN (PAW, 480 eV). A barrier joins r²SCAN's Fermi level to the bulk's HSE06 band edges through the electrostatic potential in that middle, with spin–orbit coupling in the valence edge. It and the interface energy are means of the cell's two interfaces. The interface energy is against the bulk semiconductor and the strained contact, whose strain energy is the learned potential's, at the chemical potentials given, which are in the middle of any range that is left free, and against the pure element for any added atoms. That with no reservoir has each cell at the potentials that favour it least, of those that the two crystals allow with the difference between the two mixed elements held as given. A relaxation has settled once its forces are under 0.12 eV/Å and the next step promises under 0.03 eV, or once they are under 0.35 eV/Å and two steps have gained under 0.03 eV.", "check_against_measurements": {"summary": "This method failed its comparison with measurements on such contacts. Against 47 published barriers of cleanly laid contacts on III–V crystals, nearly all pure metals and two on an antimony-covered face, it was 0.30 eV off (root mean square), and 0.19 eV too low on average. The difference between two contacts on one crystal was 0.22 eV off, which is worse than the 0.17 eV of predicting none, though the difference between two semiconductors under one metal did beat that. These compounds, the ordered alloys and interface energies are unchecked. So these values are this method's, and aren't known to be a real contact's.", "properties": {}}, "notes": ["every interface is clean and at 0 K; the search lets the outer 3 to 4 Å of each crystal mix, which for a reactive metal can take up most or all of the contact, as that may be only 11 Å thick", "the search is short and can miss the lowest arrangement, and the barriers have no image lowering or band bending", "the k-mesh is shifted to leave out the zone's centre, so states at a band's very edge aren't sampled; a negative barrier means that the Fermi level lies in the band, and its size is rough", "VASP supplied the band edges' small steps from the k-mesh to the true extrema, and the spin–orbit shift", "the two mixed elements' chemical potentials differ as the energies of formation of InP and GaP do, or as nearly as the contact allows", "InGaP₂ is an ordered crystal, which stands for the alloy with equal parts"], "caution": "Some of these results are doubtful; see the notes after them.", "electron_barrier_eV": 0.9, "hole_barrier_eV": 0.84, "hse06_band_gap_eV": 1.73, "interface_energy_J_per_m2": -0.49, "interface_energy_with_no_reservoir_J_per_m2": 0.03, "values_are": "means over the cells", "cells_without_a_result": 0, "barrier_standard_error_eV": 0.07, "barrier_standard_error_is": "from these cells' scatter", "chemical_potentials_against_the_elements_eV": {"In": -0.35, "Ga": -0.64, "P": -0.35, "La": -1.82, "Pd": -0.36}, "cells": [{"contact_face": "(11-20)", "contact_strains_percent": [0.1, -3.3], "area_angstrom2": 80.1, "formula": "Ga20In20La13P44Pd47", "electron_barrier_eV": 0.79, "hole_barrier_eV": 0.94, "interface_energy_J_per_m2": -0.4, "rough_electron_barriers_at_the_semiconductors_upper_and_lower_faces_from_the_field_in_its_middle_eV": [0.72, 0.86], "k_mesh": [4, 4, 1], "largest_force_eV_per_angstrom": 0.088, "relaxation_settled": true, "thickest_mixed_layer_angstrom": 5.2, "contact_atoms": 60, "contact_atoms_over_3.6_angstrom_from_the_semiconductors": 24, "structure_from_the_learned_potential": {"lattice_angstrom": [[4.002, 8.004, 0.0], [-8.004, 4.002, 0.0], [0.358, -2.821, 37.435]], "species": ["Pd", "Pd", "Pd", "Pd", "La", "La", "Pd", "Pd", "Pd", "Pd", "P", "P", "P", "P", "Pd", "Pd", "Pd", "In", "In", "Pd", "In", "In", "In", "La", "Pd", "P", "P", "P", "P", "P", "Ga", "Ga", "Ga", "Ga", "Ga", "P", "P", "P", "P", "P", "In", "In", "In", "In", "In", "P", "P", "P", "P", "P", "Ga", "Ga", "Ga", "Ga", "Ga", "P", "P", "P", "P", "P", "In", "In", "In", "In", "In", "P", "P", "P", "P", "P", "Ga", "Ga", "Ga", "Ga", "Ga", "P", "P", "P", "P", "P", "In", "In", "In", "In", "In", "P", "P", "P", "P", "P", "Pd", "Ga", "La", "Ga", "Ga", "P", "La", "Ga", "Ga", "Pd", "P", "Pd", "Pd", "Pd", "Pd", "La", "La", "P", "Pd", "Pd", "P", "P", "Pd", "Pd", "Pd", "Pd", "Pd", "La", "Pd", "La", "Pd", "Pd", "Pd", "Pd", "Pd", "Pd", "Pd", "Pd", "La", "La", "Pd", "Pd", "Pd", "Pd", "Pd", "Pd", "Pd", "Pd", "Pd", "Pd", "La", "La", "Pd", "Pd"], "cartesian_positions_angstrom": [[-5.045, 4.238, -14.903], [-0.689, 1.968, -14.811], [-3.083, 8.209, -14.876], [1.433, 6.119, -14.715], [-1.895, 5.182, -13.688], [0.209, 9.174, -13.645], [-2.516, 10.432, -13.205], [0.739, 3.91, -13.16], [-6.899, 5.17, -12.795], [-4.428, 6.471, -12.602], [-4.746, 4.06, -12.64], [-1.02, 2.289, -12.56], [-2.766, 8.147, -12.59], [0.916, 6.285, -12.49], [-4.884, 9.239, -12.05], [2.5, 8.0, -11.886], [-0.348, 5.205, -10.758], [-6.319, 7.167, -10.767], [-3.206, 11.365, -10.728], [-4.562, 2.782, -10.646], [-3.036, 4.979, -10.511], [-1.976, 1.835, -9.944], [2.012, 6.305, -9.711], [-2.124, 8.05, -9.739], [-5.891, 5.13, -9.212], [-0.18, 6.015, -8.437], [-0.105, 10.036, -8.421], [0.09, 1.993, -8.435], [-3.926, 6.058, -8.285], [-3.903, 9.992, -8.294], [-3.976, 4.022, -7.013], [-4.066, 8.035, -6.935], [0.049, 0.024, -7.026], [-0.019, 4.002, -7.095], [0.031, 8.012, -7.062], [-5.976, 4.005, -5.702], [1.939, 4.005, -5.713], [2.015, 8.007, -5.742], [-1.978, 3.985, -5.726], [-1.988, 8.011, -5.719], [-2.001, 10.005, -4.164], [-6.003, 6.003, -4.164], [2.001, 6.003, -4.164], [-2.001, 2.001, -4.164], [-2.001, 6.003, -4.164], [0.0, 10.005, -2.616], [-4.002, 6.003, -2.616], [-4.002, 10.005, -2.616], [0.0, 2.001, -2.616], [0.0, 6.003, -2.616], [-4.002, 4.002, -1.308], [-4.002, 8.004, -1.308], [0.0, 0.0, -1.308], [0.0, 4.002, -1.308], [0.0, 8.004, -1.308], [-6.003, 4.002, 0.0], [2.001, 4.002, 0.0], [2.001, 8.004, 0.0], [-2.001, 4.002, 0.0], [-2.001, 8.004, 0.0], [-2.001, 10.005, 1.549], [-6.003, 6.003, 1.549], [2.001, 6.003, 1.549], [-2.001, 2.001, 1.549], [-2.001, 6.003, 1.549], [0.0, 10.005, 3.098], [-4.002, 6.003, 3.098], [-4.002, 10.005, 3.098], [0.0, 2.001, 3.098], [0.0, 6.003, 3.098], [-4.002, 4.002, 4.406], [-4.002, 8.004, 4.406], [0.0, 0.0, 4.406], [0.0, 4.002, 4.406], [0.0, 8.004, 4.406], [-5.993, 3.984, 5.692], [1.994, 4.046, 5.702], [1.987, 8.032, 5.749], [-1.995, 3.976, 5.718], [-1.997, 7.956, 5.71], [-5.98, 6.035, 7.183], [-2.022, 9.953, 7.226], [-1.977, 5.958, 7.274], [2.012, 6.018, 7.309], [-2.06, 2.038, 7.348], [-4.0, 5.921, 8.773], [-3.943, 10.31, 8.857], [0.029, 2.012, 8.868], [-0.091, 9.796, 8.907], [0.0, 5.838, 8.937], [-4.352, 8.123, 9.413], [3.01, 8.124, 10.019], [-5.813, 4.226, 10.179], [0.604, 7.778, 10.185], [0.339, 3.868, 10.358], [-2.033, 3.693, 11.124], [-2.288, 6.539, 11.203], [-3.743, 9.298, 11.454], [-3.851, 2.161, 11.315], [-5.651, 7.538, 11.791], [-4.009, 11.553, 12.247], [-0.087, 8.15, 12.648], [-1.894, 10.254, 12.915], [-6.246, 5.008, 13.012], [-3.541, 4.192, 12.969], [1.469, 5.866, 13.165], [-0.976, 2.192, 13.355], [-4.373, 6.44, 13.456], [-4.09, 11.191, 14.604], [-6.163, 7.197, 14.694], [-0.487, 9.362, 14.714], [-2.287, 5.136, 14.732], [-0.852, 6.949, 15.066], [1.548, 8.268, 15.399], [-2.876, 2.967, 15.61], [-0.373, 4.296, 15.666], [1.937, 5.641, 15.95], [-3.395, 8.371, 15.914], [-0.154, 1.652, 16.035], [-5.495, 4.288, 15.961], [1.472, 3.355, 17.363], [3.439, 7.359, 17.277], [-2.514, 5.414, 17.024], [-0.476, 9.194, 17.067], [-4.067, 3.603, 18.462], [-2.149, 7.64, 18.564], [-4.452, 6.278, 18.624], [-2.443, 10.314, 18.505], [-1.464, 2.303, 18.611], [0.496, 6.345, 18.526], [-6.792, 4.97, 18.655], [-4.783, 8.973, 18.627], [-2.328, 5.238, 19.8], [-0.395, 9.263, 19.814], [1.577, 3.286, 20.039], [3.562, 7.302, 19.963], [-0.042, 1.6, 21.367], [1.85, 5.651, 21.242], [-0.461, 4.285, 21.451], [1.54, 8.324, 21.378], [-5.46, 4.296, 21.373], [-3.486, 8.347, 21.358], [-2.864, 3.004, 21.198], [-0.865, 6.991, 21.26]]}, "structure_relaxed_in_r2scan": {"lattice_angstrom": [[4.002, 8.004, 0.0], [-8.004, 4.002, 0.0], [0.345, -2.804, 37.549]], "species": ["Pd", "Pd", "Pd", "Pd", "La", "La", "Pd", "Pd", "Pd", "Pd", "P", "P", "P", "P", "Pd", "Pd", "Pd", "In", "In", "Pd", "In", "In", "In", "La", "Pd", "P", "P", "P", "P", "P", "Ga", "Ga", "Ga", "Ga", "Ga", "P", "P", "P", "P", "P", "In", "In", "In", "In", "In", "P", "P", "P", "P", "P", "Ga", "Ga", "Ga", "Ga", "Ga", "P", "P", "P", "P", "P", "In", "In", "In", "In", "In", "P", "P", "P", "P", "P", "Ga", "Ga", "Ga", "Ga", "Ga", "P", "P", "P", "P", "P", "In", "In", "In", "In", "In", "P", "P", "P", "P", "P", "Pd", "Ga", "La", "Ga", "Ga", "P", "La", "Ga", "Ga", "Pd", "P", "Pd", "Pd", "Pd", "Pd", "La", "La", "P", "Pd", "Pd", "P", "P", "Pd", "Pd", "Pd", "Pd", "Pd", "La", "Pd", "La", "Pd", "Pd", "Pd", "Pd", "Pd", "Pd", "Pd", "Pd", "La", "La", "Pd", "Pd", "Pd", "Pd", "Pd", "Pd", "Pd", "Pd", "Pd", "Pd", "La", "La", "Pd", "Pd"], "cartesian_positions_angstrom": [[-5.024, 4.195, -14.909], [-0.626, 1.968, -14.961], [-3.015, 8.189, -14.884], [1.344, 6.115, -14.78], [-1.938, 5.206, -13.81], [0.104, 9.221, -13.738], [-2.668, 10.503, -13.243], [0.591, 3.952, -13.143], [-6.917, 5.264, -12.781], [-4.4, 6.455, -12.45], [-4.878, 4.091, -12.626], [-1.102, 2.207, -12.774], [-2.873, 8.232, -12.59], [0.921, 6.385, -12.581], [-4.993, 9.242, -12.13], [2.47, 8.045, -11.84], [-0.248, 5.334, -10.785], [-6.392, 7.26, -10.774], [-3.213, 11.42, -10.701], [-4.573, 2.849, -10.632], [-2.93, 4.951, -10.54], [-2.013, 1.892, -9.934], [2.058, 6.354, -9.679], [-2.115, 8.058, -9.77], [-5.894, 5.258, -9.261], [-0.161, 6.018, -8.431], [-0.141, 10.014, -8.397], [0.058, 1.986, -8.404], [-3.864, 6.014, -8.299], [-3.872, 9.972, -8.271], [-3.972, 3.992, -7.022], [-4.037, 7.99, -6.928], [0.044, 0.012, -7.008], [-0.013, 4.006, -7.095], [0.044, 8.001, -7.061], [-5.971, 4.006, -5.699], [1.954, 4.002, -5.713], [2.017, 8.001, -5.728], [-1.978, 3.985, -5.716], [-1.969, 8.002, -5.71], [-2.001, 10.005, -4.164], [-6.003, 6.003, -4.164], [2.001, 6.003, -4.164], [-2.001, 2.001, -4.164], [-2.001, 6.003, -4.164], [0.0, 10.005, -2.616], [-4.002, 6.003, -2.616], [-4.002, 10.005, -2.616], [0.0, 2.001, -2.616], [0.0, 6.003, -2.616], [-4.002, 4.002, -1.308], [-4.002, 8.004, -1.308], [0.0, 0.0, -1.308], [0.0, 4.002, -1.308], [0.0, 8.004, -1.308], [-6.003, 4.002, 0.0], [2.001, 4.002, 0.0], [2.001, 8.004, 0.0], [-2.001, 4.002, 0.0], [-2.001, 8.004, 0.0], [-2.001, 10.005, 1.549], [-6.003, 6.003, 1.549], [2.001, 6.003, 1.549], [-2.001, 2.001, 1.549], [-2.001, 6.003, 1.549], [0.0, 10.005, 3.098], [-4.002, 6.003, 3.098], [-4.002, 10.005, 3.098], [0.0, 2.001, 3.098], [0.0, 6.003, 3.098], [-4.002, 4.002, 4.406], [-4.002, 8.004, 4.406], [0.0, 0.0, 4.406], [0.0, 4.002, 4.406], [0.0, 8.004, 4.406], [-5.984, 3.979, 5.685], [1.998, 4.052, 5.685], [1.989, 8.043, 5.753], [-1.989, 3.995, 5.717], [-1.994, 7.95, 5.714], [-5.969, 6.037, 7.153], [-1.984, 9.949, 7.221], [-1.951, 5.961, 7.309], [2.037, 6.015, 7.294], [-2.038, 2.063, 7.353], [-3.997, 5.963, 8.759], [-3.923, 10.249, 8.814], [0.062, 1.99, 8.847], [-0.051, 9.814, 8.907], [0.064, 5.823, 8.955], [-4.407, 8.132, 9.57], [3.048, 8.059, 10.003], [-5.808, 4.209, 10.092], [0.625, 7.799, 10.185], [0.507, 3.821, 10.36], [-1.928, 3.586, 11.083], [-2.252, 6.414, 11.158], [-3.634, 9.244, 11.588], [-3.891, 2.159, 11.348], [-5.572, 7.483, 11.962], [-3.954, 11.566, 12.206], [-0.195, 8.114, 12.612], [-1.88, 10.247, 13.075], [-6.168, 4.957, 13.005], [-3.471, 4.129, 12.882], [1.5, 5.901, 13.155], [-0.913, 2.17, 13.365], [-4.331, 6.311, 13.655], [-4.134, 11.256, 14.564], [-6.206, 7.164, 14.733], [-0.536, 9.34, 14.77], [-2.476, 5.272, 14.728], [-0.908, 6.961, 15.035], [1.495, 8.282, 15.436], [-2.938, 3.001, 15.536], [-0.463, 4.344, 15.576], [1.891, 5.648, 15.934], [-3.459, 8.393, 15.974], [-0.244, 1.697, 16.087], [-5.59, 4.288, 16.07], [1.361, 3.417, 17.387], [3.443, 7.346, 17.243], [-2.545, 5.402, 17.042], [-0.531, 9.245, 17.1], [-4.126, 3.626, 18.515], [-2.194, 7.658, 18.556], [-4.51, 6.305, 18.588], [-2.489, 10.335, 18.591], [-1.513, 2.324, 18.659], [0.487, 6.346, 18.572], [-6.848, 5.001, 18.704], [-4.819, 8.987, 18.633], [-2.396, 5.272, 19.843], [-0.418, 9.266, 19.87], [1.543, 3.322, 20.065], [3.422, 7.355, 19.923], [-0.051, 1.603, 21.373], [1.868, 5.648, 21.326], [-0.497, 4.302, 21.49], [1.516, 8.342, 21.497], [-5.476, 4.312, 21.357], [-3.486, 8.345, 21.31], [-2.914, 3.026, 21.242], [-0.856, 6.986, 21.254]]}}, {"contact_face": "(0001)", "contact_strains_percent": [5.9, 1.9], "area_angstrom2": 80.1, "formula": "Ga20In21La11P45Pd51", "electron_barrier_eV": 0.8, "hole_barrier_eV": 0.93, "interface_energy_J_per_m2": -0.57, "k_mesh": [6, 2, 1], "largest_force_eV_per_angstrom": 0.066, "relaxation_settled": true, "thickest_mixed_layer_angstrom": 5.6, "contact_atoms": 62, "contact_atoms_over_3.6_angstrom_from_the_semiconductors": 17, "structure_from_the_learned_potential": {"lattice_angstrom": [[4.002, 4.002, 0.0], [-12.006, 8.004, 0.0], [-3.505, 2.665, 37.728]], "species": ["La", "La", "La", "P", "In", "Pd", "Pd", "Pd", "Pd", "Pd", "P", "P", "Pd", "P", "Pd", "Pd", "Pd", "P", "Pd", "Pd", "La", "Pd", "In", "In", "In", "In", "In", "P", "P", "P", "P", "P", "Ga", "Ga", "Ga", "Ga", "Ga", "P", "P", "P", "P", "P", "In", "In", "In", "In", "In", "P", "P", "P", "P", "P", "Ga", "Ga", "Ga", "Ga", "Ga", "P", "P", "P", "P", "P", "In", "In", "In", "In", "In", "P", "P", "P", "P", "P", "Ga", "Ga", "Ga", "Ga", "Ga", "P", "P", "P", "P", "P", "In", "In", "In", "In", "In", "P", "P", "P", "P", "P", "Pd", "P", "Ga", "Pd", "Pd", "Pd", "Pd", "Ga", "Ga", "Ga", "La", "Pd", "Pd", "Pd", "Pd", "P", "P", "P", "Pd", "Pd", "Pd", "Pd", "Pd", "Pd", "Ga", "P", "La", "La", "La", "Pd", "Pd", "Pd", "Pd", "Pd", "Pd", "Pd", "Pd", "Pd", "La", "La", "La", "Pd", "Pd", "Pd", "Pd", "Pd", "Pd", "Pd", "Pd", "Pd", "Pd", "Pd", "Pd", "Pd", "Pd", "Pd"], "cartesian_positions_angstrom": [[3.24, 4.102, -14.998], [-7.46, 6.839, -14.999], [-1.868, 5.296, -14.73], [-6.444, 9.898, -15.193], [-4.314, 7.638, -14.322], [0.31, 3.04, -14.294], [-9.722, 8.814, -14.268], [-5.066, 4.865, -13.985], [-2.617, 2.198, -14.051], [-6.34, 10.308, -12.93], [-8.881, 10.332, -12.69], [-0.948, 3.072, -12.393], [-7.496, 5.26, -12.233], [-8.423, 7.533, -12.206], [-0.636, 5.525, -12.045], [-6.016, 7.629, -12.116], [1.577, 3.933, -11.982], [-5.459, 3.924, -11.884], [-3.063, 3.849, -11.742], [-3.339, 6.527, -12.093], [0.659, 0.73, -11.407], [-8.114, 9.37, -10.7], [-5.48, 9.428, -10.22], [-2.273, 1.917, -10.033], [-5.875, 5.995, -10.002], [-2.108, 5.594, -9.799], [2.074, 2.989, -9.477], [-0.076, 2.036, -8.471], [-7.779, 10.045, -8.399], [-7.895, 5.989, -8.354], [-4.038, 5.995, -8.254], [-0.091, 6.011, -8.276], [-8.002, 8.033, -7.078], [-4.056, 4.002, -6.969], [-3.994, 8.035, -7.006], [0.068, 0.067, -7.067], [-0.023, 4.004, -7.009], [-9.974, 8.021, -5.735], [-2.028, 8.001, -5.679], [-6.012, 8.008, -5.729], [2.029, 3.999, -5.754], [-2.017, 3.988, -5.71], [-6.003, 10.005, -4.164], [-2.001, 6.003, -4.164], [-6.003, 6.003, -4.164], [2.001, 2.001, -4.164], [-2.001, 2.001, -4.164], [-8.004, 6.003, -2.616], [0.0, 6.003, -2.616], [-4.002, 6.003, -2.616], [-8.004, 10.005, -2.616], [0.0, 2.001, -2.616], [-8.004, 8.004, -1.308], [-4.002, 4.002, -1.308], [-4.002, 8.004, -1.308], [0.0, 0.0, -1.308], [0.0, 4.002, -1.308], [-10.005, 8.004, 0.0], [-2.001, 8.004, 0.0], [-6.003, 8.004, 0.0], [2.001, 4.002, 0.0], [-2.001, 4.002, 0.0], [-6.003, 10.005, 1.549], [-2.001, 6.003, 1.549], [-6.003, 6.003, 1.549], [2.001, 2.001, 1.549], [-2.001, 2.001, 1.549], [-8.004, 6.003, 3.098], [0.0, 6.003, 3.098], [-4.002, 6.003, 3.098], [-8.004, 10.005, 3.098], [0.0, 2.001, 3.098], [-8.004, 8.004, 4.406], [-4.002, 4.002, 4.406], [-4.002, 8.004, 4.406], [0.0, 0.0, 4.406], [0.0, 4.002, 4.406], [-10.006, 7.98, 5.74], [-2.008, 7.993, 5.703], [-6.015, 8.014, 5.709], [2.019, 4.008, 5.712], [-1.999, 4.011, 5.707], [-9.877, 10.013, 7.249], [-6.112, 5.997, 7.243], [-2.016, 2.005, 7.257], [-2.102, 6.018, 7.277], [-5.991, 9.984, 7.327], [0.079, 2.191, 8.748], [-4.17, 5.951, 8.871], [-8.018, 5.779, 8.911], [-7.986, 9.894, 8.964], [-0.034, 6.102, 8.916], [-2.592, 4.135, 9.462], [-0.301, 4.017, 9.945], [-7.999, 7.811, 10.134], [-4.096, 7.839, 10.267], [-5.165, 4.041, 10.292], [2.816, 3.292, 10.58], [-6.404, 10.833, 10.607], [0.495, 1.092, 10.866], [-2.526, 5.977, 11.081], [-5.497, 6.231, 11.681], [-2.649, 2.162, 11.668], [-7.947, 5.893, 12.002], [-9.379, 8.945, 12.126], [-6.537, 8.454, 12.199], [0.301, 3.302, 12.314], [-5.201, 3.607, 12.596], [2.649, 3.246, 12.842], [-9.953, 6.718, 12.912], [-3.599, 7.292, 13.05], [-2.052, 5.024, 13.398], [-5.864, 5.429, 14.139], [-7.779, 10.383, 14.35], [-8.263, 7.401, 14.394], [2.083, 4.707, 14.465], [-0.99, 3.18, 14.557], [-3.63, 5.897, 15.003], [-10.696, 9.224, 14.937], [-5.35, 8.514, 15.121], [-4.239, 2.71, 15.184], [-1.583, 2.037, 16.779], [-8.007, 8.827, 16.731], [-2.881, 7.505, 16.608], [-4.85, 5.335, 16.904], [0.507, 3.881, 16.555], [-10.063, 6.932, 16.674], [-2.148, 4.72, 16.432], [3.219, 3.405, 16.764], [-7.367, 6.211, 16.688], [-4.121, 2.966, 18.982], [1.282, 1.412, 18.791], [-5.562, 7.941, 19.08], [-1.041, 3.804, 18.806], [-7.44, 10.266, 18.949], [-6.605, 4.958, 19.008], [-3.078, 6.002, 18.898], [1.886, 4.444, 18.86], [-8.589, 7.137, 19.012], [-1.555, 2.147, 20.932], [-8.106, 8.728, 21.198], [-2.805, 7.451, 21.27], [-4.826, 5.474, 21.111], [0.398, 4.017, 21.091], [-10.083, 6.773, 21.347], [-2.194, 4.768, 21.095], [3.273, 3.386, 20.999], [-7.459, 6.103, 21.433]]}, "structure_relaxed_in_r2scan": {"lattice_angstrom": [[4.002, 4.002, 0.0], [-12.006, 8.004, 0.0], [-3.583, 2.695, 37.693]], "species": ["La", "La", "La", "P", "In", "Pd", "Pd", "Pd", "Pd", "Pd", "P", "P", "Pd", "P", "Pd", "Pd", "Pd", "P", "Pd", "Pd", "La", "Pd", "In", "In", "In", "In", "In", "P", "P", "P", "P", "P", "Ga", "Ga", "Ga", "Ga", "Ga", "P", "P", "P", "P", "P", "In", "In", "In", "In", "In", "P", "P", "P", "P", "P", "Ga", "Ga", "Ga", "Ga", "Ga", "P", "P", "P", "P", "P", "In", "In", "In", "In", "In", "P", "P", "P", "P", "P", "Ga", "Ga", "Ga", "Ga", "Ga", "P", "P", "P", "P", "P", "In", "In", "In", "In", "In", "P", "P", "P", "P", "P", "Pd", "P", "Ga", "Pd", "Pd", "Pd", "Pd", "Ga", "Ga", "Ga", "La", "Pd", "Pd", "Pd", "Pd", "P", "P", "P", "Pd", "Pd", "Pd", "Pd", "Pd", "Pd", "Ga", "P", "La", "La", "La", "Pd", "Pd", "Pd", "Pd", "Pd", "Pd", "Pd", "Pd", "Pd", "La", "La", "La", "Pd", "Pd", "Pd", "Pd", "Pd", "Pd", "Pd", "Pd", "Pd", "Pd", "Pd", "Pd", "Pd", "Pd", "Pd"], "cartesian_positions_angstrom": [[3.212, 4.026, -15.018], [-7.395, 6.827, -15.013], [-1.838, 5.251, -14.747], [-6.42, 10.058, -15.23], [-4.247, 7.598, -14.321], [0.284, 2.936, -14.313], [-9.681, 8.758, -14.19], [-5.067, 4.796, -13.955], [-2.597, 2.215, -14.036], [-6.386, 10.265, -12.959], [-8.943, 10.4, -12.622], [-0.959, 3.166, -12.416], [-7.479, 5.27, -12.249], [-8.464, 7.5, -12.243], [-0.707, 5.64, -12.086], [-6.046, 7.62, -12.11], [1.464, 3.989, -11.994], [-5.468, 3.96, -11.803], [-3.079, 3.876, -11.739], [-3.385, 6.557, -12.042], [0.619, 0.764, -11.466], [-8.126, 9.314, -10.692], [-5.483, 9.447, -10.233], [-2.258, 1.96, -10.02], [-5.888, 5.999, -9.986], [-2.106, 5.581, -9.793], [2.113, 3.049, -9.498], [-0.039, 2.042, -8.482], [-7.764, 10.037, -8.411], [-7.902, 5.984, -8.352], [-4.038, 5.987, -8.25], [-0.09, 5.987, -8.271], [-8.012, 8.036, -7.087], [-4.057, 3.989, -6.975], [-4.005, 8.028, -7.001], [0.078, 0.052, -7.092], [-0.007, 3.984, -7.002], [-9.98, 8.02, -5.73], [-2.03, 7.999, -5.679], [-6.023, 8.008, -5.726], [2.043, 4.001, -5.748], [-2.018, 3.986, -5.71], [-6.003, 10.005, -4.164], [-2.001, 6.003, -4.164], [-6.003, 6.003, -4.164], [2.001, 2.001, -4.164], [-2.001, 2.001, -4.164], [-8.004, 6.003, -2.616], [0.0, 6.003, -2.616], [-4.002, 6.003, -2.616], [-8.004, 10.005, -2.616], [0.0, 2.001, -2.616], [-8.004, 8.004, -1.308], [-4.002, 4.002, -1.308], [-4.002, 8.004, -1.308], [0.0, 0.0, -1.308], [0.0, 4.002, -1.308], [-10.005, 8.004, 0.0], [-2.001, 8.004, 0.0], [-6.003, 8.004, 0.0], [2.001, 4.002, 0.0], [-2.001, 4.002, 0.0], [-6.003, 10.005, 1.549], [-2.001, 6.003, 1.549], [-6.003, 6.003, 1.549], [2.001, 2.001, 1.549], [-2.001, 2.001, 1.549], [-8.004, 6.003, 3.098], [0.0, 6.003, 3.098], [-4.002, 6.003, 3.098], [-8.004, 10.005, 3.098], [0.0, 2.001, 3.098], [-8.004, 8.004, 4.406], [-4.002, 4.002, 4.406], [-4.002, 8.004, 4.406], [0.0, 0.0, 4.406], [0.0, 4.002, 4.406], [-10.005, 7.985, 5.735], [-2.002, 8.006, 5.703], [-6.008, 8.002, 5.714], [2.025, 3.999, 5.719], [-1.996, 4.024, 5.697], [-9.821, 9.998, 7.267], [-6.035, 5.997, 7.274], [-1.981, 2.021, 7.243], [-2.101, 6.028, 7.282], [-5.948, 9.984, 7.308], [0.108, 2.206, 8.741], [-4.104, 5.947, 8.931], [-7.983, 5.793, 8.893], [-7.91, 9.867, 8.965], [-0.013, 6.114, 8.833], [-2.508, 4.142, 9.533], [-0.232, 4.058, 9.908], [-7.914, 7.793, 10.148], [-4.099, 7.88, 10.321], [-5.104, 3.953, 10.175], [2.993, 3.248, 10.606], [-6.252, 10.822, 10.596], [0.621, 1.077, 10.821], [-2.473, 6.022, 11.168], [-5.405, 6.235, 11.736], [-2.52, 2.058, 11.576], [-7.905, 5.978, 12.077], [-9.327, 8.973, 12.186], [-6.46, 8.486, 12.202], [0.304, 3.216, 12.41], [-5.099, 3.807, 12.512], [2.661, 3.302, 12.83], [-9.934, 6.757, 12.938], [-3.451, 7.352, 13.132], [-2.681, 4.708, 13.398], [-5.902, 5.519, 14.201], [-7.795, 10.444, 14.348], [-8.318, 7.456, 14.465], [2.01, 4.668, 14.491], [-1.122, 3.205, 14.544], [-3.711, 5.992, 15.116], [-10.721, 9.315, 15.012], [-5.392, 8.568, 15.155], [-4.459, 2.598, 15.07], [-1.571, 2.029, 16.77], [-8.045, 8.845, 16.792], [-2.909, 7.494, 16.718], [-4.941, 5.343, 16.921], [0.442, 3.971, 16.547], [-10.118, 6.938, 16.707], [-2.287, 4.635, 16.399], [3.168, 3.414, 16.737], [-7.442, 6.193, 16.718], [-4.114, 2.954, 18.91], [1.225, 1.388, 18.813], [-5.61, 7.976, 19.068], [-1.09, 3.887, 18.749], [-7.542, 10.346, 18.975], [-6.641, 5.004, 19.048], [-3.169, 5.946, 18.926], [1.89, 4.398, 18.84], [-8.6, 7.132, 19.021], [-1.509, 2.204, 20.838], [-8.141, 8.736, 21.193], [-2.942, 7.422, 21.253], [-4.887, 5.361, 21.11], [0.372, 4.076, 21.043], [-10.117, 6.81, 21.308], [-2.209, 4.766, 21.093], [3.201, 3.4, 21.074], [-7.502, 6.108, 21.456]]}}, {"contact_face": "(10-10)", "contact_strains_percent": [4.6, -3.8], "area_angstrom2": 96.1, "formula": "Ga24In24La16P53Pd66", "electron_barrier_eV": 1.1, "hole_barrier_eV": 0.63, "interface_energy_J_per_m2": -0.41, "rough_electron_barriers_at_the_semiconductors_upper_and_lower_faces_from_the_field_in_its_middle_eV": [0.86, 1.34], "k_mesh": [4, 4, 1], "largest_force_eV_per_angstrom": 0.102, "relaxation_settled": true, "thickest_mixed_layer_angstrom": 5.5, "contact_atoms": 82, "contact_atoms_over_3.6_angstrom_from_the_semiconductors": 33, "structure_from_the_learned_potential": {"lattice_angstrom": [[4.002, 8.004, 0.0], [-8.004, 8.004, 0.0], [-4.979, 1.079, 39.589]], "species": ["Pd", "Pd", "Pd", "Pd", "Pd", "Pd", "Pd", "Pd", "Pd", "Pd", "Pd", "Pd", "Pd", "Pd", "Pd", "Pd", "P", "P", "La", "La", "La", "La", "Pd", "Pd", "Pd", "P", "P", "Pd", "P", "In", "In", "In", "In", "In", "In", "P", "P", "P", "P", "P", "P", "Ga", "Ga", "Ga", "Ga", "Ga", "Ga", "P", "P", "P", "P", "P", "P", "In", "In", "In", "In", "In", "In", "P", "P", "P", "P", "P", "P", "Ga", "Ga", "Ga", "Ga", "Ga", "Ga", "P", "P", "P", "P", "P", "P", "In", "In", "In", "In", "In", "In", "P", "P", "P", "P", "P", "P", "Ga", "Ga", "Ga", "Ga", "Ga", "Ga", "P", "P", "P", "P", "P", "P", "In", "In", "In", "In", "In", "In", "P", "P", "P", "P", "P", "P", "Ga", "Ga", "Pd", "Ga", "Pd", "Ga", "Pd", "Pd", "Pd", "Pd", "Pd", "Ga", "Ga", "Pd", "P", "P", "Pd", "Pd", "Pd", "La", "Pd", "La", "La", "La", "Pd", "Pd", "Pd", "Pd", "P", "P", "P", "Pd", "P", "Pd", "Pd", "Pd", "Pd", "Pd", "La", "La", "La", "La", "Pd", "Pd", "Pd", "Pd", "Pd", "Pd", "Pd", "Pd", "Pd", "Pd", "Pd", "Pd", "Pd", "Pd", "Pd", "Pd", "Pd", "Pd", "Pd", "Pd", "La", "La", "La", "La", "Pd", "Pd", "Pd", "Pd"], "cartesian_positions_angstrom": [[-6.622, 10.624, -16.067], [-1.61, 8.692, -16.054], [-3.401, 4.584, -16.026], [-4.764, 14.714, -15.988], [-3.938, 7.128, -15.587], [-1.807, 11.33, -15.67], [-0.979, 1.253, -15.244], [-4.438, 12.172, -15.387], [-1.375, 6.237, -15.058], [1.044, 5.084, -15.01], [0.509, 10.158, -14.936], [-6.52, 8.133, -15.01], [-4.208, 9.625, -14.542], [0.914, 7.625, -14.192], [-2.188, 13.65, -14.165], [-1.299, 3.73, -14.199], [-2.988, 11.413, -13.762], [-4.701, 7.577, -13.467], [1.164, 2.566, -13.13], [-1.632, 8.646, -13.027], [-4.796, 14.31, -13.001], [-3.78, 4.657, -12.925], [1.91, 9.653, -12.542], [-0.406, 5.851, -12.42], [-6.259, 7.672, -11.824], [-1.245, 3.771, -11.706], [0.968, 7.725, -11.631], [-2.754, 12.004, -11.619], [-5.174, 11.974, -11.176], [-1.914, 6.644, -10.092], [-5.917, 9.674, -9.938], [-2.039, 13.836, -9.845], [-2.068, 10.011, -9.936], [-2.001, 1.989, -9.841], [1.957, 5.926, -9.758], [-3.923, 6.017, -8.439], [0.054, 1.976, -8.357], [-0.035, 10.02, -8.35], [-4.007, 9.952, -8.275], [-0.103, 6.023, -8.341], [-4.007, 14.072, -8.241], [-3.981, 4.036, -7.071], [-3.97, 7.969, -7.022], [-4.033, 12.003, -7.018], [0.024, 0.034, -6.97], [-0.04, 3.999, -7.054], [0.022, 8.01, -7.024], [-1.993, 12.012, -5.735], [-5.965, 8.001, -5.693], [-6.04, 12.007, -5.719], [2.008, 8.014, -5.697], [-2.015, 3.997, -5.714], [-1.975, 7.996, -5.703], [-2.001, 10.005, -4.164], [-6.003, 6.003, -4.164], [-6.003, 10.005, -4.164], [2.001, 6.003, -4.164], [-2.001, 2.001, -4.164], [-2.001, 6.003, -4.164], [0.0, 10.005, -2.616], [-4.002, 6.003, -2.616], [-4.002, 10.005, -2.616], [-4.002, 14.007, -2.616], [0.0, 2.001, -2.616], [0.0, 6.003, -2.616], [-4.002, 4.002, -1.308], [-4.002, 8.004, -1.308], [-4.002, 12.006, -1.308], [0.0, 0.0, -1.308], [0.0, 4.002, -1.308], [0.0, 8.004, -1.308], [-2.001, 12.006, 0.0], [-6.003, 8.004, 0.0], [-6.003, 12.006, 0.0], [2.001, 8.004, 0.0], [-2.001, 4.002, 0.0], [-2.001, 8.004, 0.0], [-2.001, 10.005, 1.549], [-6.003, 6.003, 1.549], [-6.003, 10.005, 1.549], [2.001, 6.003, 1.549], [-2.001, 2.001, 1.549], [-2.001, 6.003, 1.549], [0.0, 10.005, 3.098], [-4.002, 6.003, 3.098], [-4.002, 10.005, 3.098], [-4.002, 14.007, 3.098], [0.0, 2.001, 3.098], [0.0, 6.003, 3.098], [-4.002, 4.002, 4.406], [-4.002, 8.004, 4.406], [-4.002, 12.006, 4.406], [0.0, 0.0, 4.406], [0.0, 4.002, 4.406], [0.0, 8.004, 4.406], [-2.001, 12.029, 5.705], [-6.021, 7.995, 5.731], [-6.026, 12.0, 5.697], [2.007, 7.995, 5.726], [-1.982, 4.007, 5.699], [-1.983, 7.977, 5.716], [-6.104, 10.017, 7.277], [-1.96, 10.005, 7.217], [-2.113, 14.006, 7.303], [-1.874, 2.024, 7.256], [-1.919, 5.981, 7.282], [2.026, 5.977, 7.273], [-4.007, 5.955, 8.738], [-4.014, 10.131, 8.713], [-0.025, 1.88, 9.098], [0.062, 10.112, 8.806], [-4.071, 13.994, 8.948], [0.052, 5.729, 8.925], [-3.974, 8.055, 9.792], [0.728, 8.02, 9.771], [0.64, 3.798, 10.208], [-3.983, 11.979, 10.266], [-1.464, 6.994, 10.39], [-3.997, 4.22, 10.422], [-0.659, -0.14, 10.319], [-0.924, 9.855, 11.007], [-6.091, 9.267, 10.423], [-1.951, 2.419, 10.72], [1.206, 6.149, 11.478], [-6.341, 6.891, 11.161], [-1.243, 4.731, 11.589], [-2.085, 12.571, 11.871], [-2.763, 8.45, 11.762], [1.789, 8.418, 12.174], [-3.458, 5.951, 12.171], [-5.306, 11.547, 12.294], [-2.766, 10.306, 13.164], [0.458, 1.815, 12.959], [-4.944, 8.222, 12.863], [-0.847, 7.452, 13.658], [-4.532, 13.962, 13.526], [0.542, 11.215, 13.534], [0.276, 4.621, 13.647], [2.136, 8.595, 14.444], [-3.476, 5.906, 15.057], [-4.506, 11.322, 15.049], [-1.942, 10.165, 15.317], [-5.615, 7.012, 14.812], [-1.409, 4.947, 15.44], [-1.969, 12.596, 15.001], [1.518, 4.236, 15.61], [4.441, 7.96, 15.701], [1.146, 6.574, 15.879], [-0.753, 2.678, 15.688], [0.073, 9.26, 16.003], [-3.807, 8.657, 15.495], [-1.681, 7.465, 17.615], [-3.479, 3.766, 17.602], [-4.402, 13.673, 17.613], [-6.279, 9.852, 17.572], [-5.199, 6.765, 17.135], [-2.887, 10.704, 17.289], [-0.066, 4.72, 17.464], [2.305, 8.622, 17.307], [-3.985, 8.702, 18.888], [-1.974, 12.709, 18.89], [1.025, 6.733, 18.896], [-0.953, 2.674, 18.904], [-3.738, 6.151, 19.473], [-1.793, 10.201, 19.756], [1.266, 4.252, 19.823], [3.224, 8.219, 19.84], [-1.257, 5.145, 19.912], [0.721, 9.248, 19.585], [-4.261, 11.255, 19.553], [-6.247, 7.24, 19.591], [-1.536, 7.689, 20.547], [-3.578, 3.706, 20.567], [-4.506, 13.717, 20.586], [-6.527, 9.732, 20.543], [0.985, 6.853, 22.001], [-1.104, 2.671, 21.915], [-2.031, 12.678, 22.04], [-4.085, 8.707, 22.045], [-2.902, 5.873, 22.044], [-0.476, 9.631, 22.069], [-5.159, 11.544, 22.03], [-7.254, 7.611, 22.025]]}, "structure_relaxed_in_r2scan": {"lattice_angstrom": [[4.002, 8.004, 0.0], [-8.004, 8.004, 0.0], [-4.947, 1.057, 39.609]], "species": ["Pd", "Pd", "Pd", "Pd", "Pd", "Pd", "Pd", "Pd", "Pd", "Pd", "Pd", "Pd", "Pd", "Pd", "Pd", "Pd", "P", "P", "La", "La", "La", "La", "Pd", "Pd", "Pd", "P", "P", "Pd", "P", "In", "In", "In", "In", "In", "In", "P", "P", "P", "P", "P", "P", "Ga", "Ga", "Ga", "Ga", "Ga", "Ga", "P", "P", "P", "P", "P", "P", "In", "In", "In", "In", "In", "In", "P", "P", "P", "P", "P", "P", "Ga", "Ga", "Ga", "Ga", "Ga", "Ga", "P", "P", "P", "P", "P", "P", "In", "In", "In", "In", "In", "In", "P", "P", "P", "P", "P", "P", "Ga", "Ga", "Ga", "Ga", "Ga", "Ga", "P", "P", "P", "P", "P", "P", "In", "In", "In", "In", "In", "In", "P", "P", "P", "P", "P", "P", "Ga", "Ga", "Pd", "Ga", "Pd", "Ga", "Pd", "Pd", "Pd", "Pd", "Pd", "Ga", "Ga", "Pd", "P", "P", "Pd", "Pd", "Pd", "La", "Pd", "La", "La", "La", "Pd", "Pd", "Pd", "Pd", "P", "P", "P", "Pd", "P", "Pd", "Pd", "Pd", "Pd", "Pd", "La", "La", "La", "La", "Pd", "Pd", "Pd", "Pd", "Pd", "Pd", "Pd", "Pd", "Pd", "Pd", "Pd", "Pd", "Pd", "Pd", "Pd", "Pd", "Pd", "Pd", "Pd", "Pd", "La", "La", "La", "La", "Pd", "Pd", "Pd", "Pd"], "cartesian_positions_angstrom": [[-6.611, 10.642, -16.077], [-1.629, 8.701, -16.058], [-3.402, 4.57, -16.012], [-4.821, 14.747, -15.976], [-3.907, 7.106, -15.519], [-1.82, 11.32, -15.634], [-0.982, 1.295, -15.244], [-4.436, 12.201, -15.397], [-1.363, 6.255, -15.074], [1.036, 5.098, -15.036], [0.491, 10.14, -14.925], [-6.525, 8.134, -15.095], [-4.175, 9.65, -14.579], [0.909, 7.622, -14.158], [-2.133, 13.664, -14.221], [-1.348, 3.767, -14.176], [-3.02, 11.472, -13.76], [-4.804, 7.65, -13.509], [1.154, 2.556, -13.136], [-1.671, 8.589, -13.048], [-4.789, 14.302, -12.989], [-3.798, 4.656, -12.908], [1.923, 9.657, -12.536], [-0.407, 5.822, -12.426], [-6.231, 7.645, -11.784], [-1.235, 3.752, -11.711], [0.946, 7.749, -11.632], [-2.759, 11.931, -11.607], [-5.233, 11.99, -11.211], [-1.9, 6.609, -10.094], [-5.92, 9.674, -9.942], [-2.018, 13.773, -9.832], [-2.034, 9.99, -9.924], [-2.026, 1.975, -9.846], [1.943, 5.917, -9.766], [-3.906, 6.009, -8.429], [0.043, 1.989, -8.368], [-0.025, 10.01, -8.32], [-4.003, 9.95, -8.281], [-0.094, 6.021, -8.326], [-4.007, 14.078, -8.26], [-3.979, 4.034, -7.056], [-3.972, 7.964, -7.022], [-4.036, 11.998, -7.029], [0.028, 0.043, -6.977], [-0.039, 3.995, -7.045], [0.035, 8.007, -7.003], [-2.001, 12.012, -5.738], [-5.97, 8.001, -5.696], [-6.039, 12.008, -5.722], [2.022, 8.012, -5.695], [-2.01, 4.0, -5.709], [-1.975, 7.997, -5.703], [-2.001, 10.005, -4.164], [-6.003, 6.003, -4.164], [-6.003, 10.005, -4.164], [2.001, 6.003, -4.164], [-2.001, 2.001, -4.164], [-2.001, 6.003, -4.164], [0.0, 10.005, -2.616], [-4.002, 6.003, -2.616], [-4.002, 10.005, -2.616], [-4.002, 14.007, -2.616], [0.0, 2.001, -2.616], [0.0, 6.003, -2.616], [-4.002, 4.002, -1.308], [-4.002, 8.004, -1.308], [-4.002, 12.006, -1.308], [0.0, 0.0, -1.308], [0.0, 4.002, -1.308], [0.0, 8.004, -1.308], [-2.001, 12.006, 0.0], [-6.003, 8.004, 0.0], [-6.003, 12.006, 0.0], [2.001, 8.004, 0.0], [-2.001, 4.002, 0.0], [-2.001, 8.004, 0.0], [-2.001, 10.005, 1.549], [-6.003, 6.003, 1.549], [-6.003, 10.005, 1.549], [2.001, 6.003, 1.549], [-2.001, 2.001, 1.549], [-2.001, 6.003, 1.549], [0.0, 10.005, 3.098], [-4.002, 6.003, 3.098], [-4.002, 10.005, 3.098], [-4.002, 14.007, 3.098], [0.0, 2.001, 3.098], [0.0, 6.003, 3.098], [-4.002, 4.002, 4.406], [-4.002, 8.004, 4.406], [-4.002, 12.006, 4.406], [0.0, 0.0, 4.406], [0.0, 4.002, 4.406], [0.0, 8.004, 4.406], [-2.004, 12.03, 5.701], [-6.017, 8.002, 5.732], [-6.027, 12.006, 5.698], [2.005, 8.018, 5.727], [-1.979, 4.007, 5.71], [-1.981, 7.989, 5.721], [-6.114, 10.024, 7.271], [-1.968, 10.017, 7.215], [-2.118, 14.005, 7.29], [-1.864, 2.027, 7.277], [-1.894, 5.994, 7.277], [2.035, 5.996, 7.247], [-4.004, 5.952, 8.708], [-4.012, 10.128, 8.714], [-0.002, 1.867, 9.096], [0.057, 10.162, 8.811], [-4.076, 13.967, 8.913], [0.083, 5.803, 8.913], [-3.932, 8.05, 9.786], [0.726, 8.035, 9.758], [0.652, 3.799, 10.195], [-3.961, 11.993, 10.273], [-1.443, 6.97, 10.454], [-4.019, 4.194, 10.359], [-0.641, -0.174, 10.336], [-0.873, 9.79, 11.069], [-6.057, 9.255, 10.46], [-1.939, 2.404, 10.749], [1.212, 6.174, 11.505], [-6.344, 6.844, 11.203], [-1.188, 4.69, 11.615], [-2.043, 12.507, 11.854], [-2.771, 8.43, 11.778], [1.84, 8.425, 12.144], [-3.45, 5.855, 12.146], [-5.345, 11.643, 12.293], [-2.817, 10.301, 13.161], [0.504, 1.814, 12.95], [-4.918, 8.118, 12.902], [-0.861, 7.446, 13.664], [-4.5, 13.998, 13.563], [0.584, 11.203, 13.551], [0.331, 4.662, 13.708], [2.136, 8.586, 14.425], [-3.463, 5.886, 15.069], [-4.538, 11.319, 15.032], [-1.967, 10.184, 15.331], [-5.63, 6.989, 14.877], [-1.398, 4.928, 15.446], [-1.947, 12.569, 14.918], [1.53, 4.249, 15.683], [4.458, 8.027, 15.688], [1.132, 6.585, 15.91], [-0.722, 2.674, 15.676], [0.065, 9.259, 15.961], [-3.805, 8.644, 15.496], [-1.709, 7.512, 17.625], [-3.53, 3.73, 17.624], [-4.377, 13.765, 17.665], [-6.282, 9.848, 17.621], [-5.153, 6.722, 17.16], [-2.97, 10.729, 17.283], [-0.063, 4.703, 17.459], [2.289, 8.638, 17.294], [-4.008, 8.704, 18.919], [-1.997, 12.704, 18.917], [0.983, 6.748, 18.876], [-0.942, 2.662, 18.891], [-3.783, 6.161, 19.525], [-1.81, 10.186, 19.719], [1.227, 4.287, 19.886], [3.191, 8.224, 19.869], [-1.314, 5.14, 19.85], [0.71, 9.258, 19.592], [-4.295, 11.268, 19.565], [-6.299, 7.257, 19.576], [-1.525, 7.676, 20.544], [-3.598, 3.703, 20.59], [-4.536, 13.72, 20.627], [-6.558, 9.742, 20.571], [0.947, 6.822, 21.985], [-1.075, 2.734, 21.89], [-2.033, 12.649, 22.022], [-4.072, 8.699, 22.029], [-2.836, 5.845, 22.053], [-0.536, 9.648, 22.07], [-5.162, 11.542, 22.058], [-7.253, 7.602, 22.044]]}}, {"contact_face": "(10-10)", "contact_strains_percent": [5.9, -5.1], "area_angstrom2": 96.1, "formula": "Ga23In24La13P54Pd72", "electron_barrier_eV": 0.9, "hole_barrier_eV": 0.84, "interface_energy_J_per_m2": -0.56, "rough_electron_barriers_at_the_semiconductors_upper_and_lower_faces_from_the_field_in_its_middle_eV": [0.81, 0.99], "depth_of_the_deepest_atom_whose_bonding_differs_from_the_bulks_angstrom": 4.3, "k_mesh": [6, 2, 1], "largest_force_eV_per_angstrom": 0.22, "relaxation_settled": true, "thickest_mixed_layer_angstrom": 5.7, "contact_atoms": 85, "contact_atoms_over_3.6_angstrom_from_the_semiconductors": 33, "structure_from_the_learned_potential": {"lattice_angstrom": [[4.002, 4.002, 0.0], [-12.006, 12.006, 0.0], [-1.903, 4.693, 38.771]], "species": ["La", "La", "La", "La", "Pd", "Pd", "Pd", "Pd", "Pd", "P", "P", "P", "P", "P", "Pd", "Pd", "P", "Pd", "Pd", "Pd", "Pd", "Pd", "Pd", "Pd", "Pd", "Pd", "Pd", "In", "In", "In", "In", "In", "In", "Pd", "P", "P", "P", "P", "P", "P", "Ga", "Ga", "Ga", "Ga", "Ga", "Ga", "P", "P", "P", "P", "P", "P", "In", "In", "In", "In", "In", "In", "P", "P", "P", "P", "P", "P", "Ga", "Ga", "Ga", "Ga", "Ga", "Ga", "P", "P", "P", "P", "P", "P", "In", "In", "In", "In", "In", "In", "P", "P", "P", "P", "P", "P", "Ga", "Ga", "Ga", "Ga", "Ga", "Ga", "P", "P", "P", "P", "P", "P", "In", "In", "In", "In", "In", "In", "P", "P", "P", "P", "P", "P", "Pd", "Ga", "Ga", "La", "Pd", "Pd", "Ga", "Ga", "Pd", "Ga", "Pd", "Pd", "Pd", "Pd", "P", "P", "Pd", "P", "Pd", "Pd", "Pd", "Pd", "Pd", "P", "P", "Pd", "Pd", "Pd", "Pd", "P", "La", "La", "La", "La", "Pd", "Pd", "Pd", "Pd", "Pd", "Pd", "Pd", "Pd", "Pd", "Pd", "Pd", "Pd", "Pd", "Pd", "Pd", "Pd", "Pd", "Pd", "Pd", "Pd", "La", "La", "La", "La", "Pd", "Pd", "Pd", "Pd", "Pd", "Pd", "Pd", "Pd", "Pd", "Pd", "Pd", "Pd", "Pd", "Pd", "Pd", "Pd"], "cartesian_positions_angstrom": [[-9.096, 11.59, -15.158], [-2.022, 5.594, -15.158], [0.22, 2.484, -15.026], [-5.683, 9.382, -14.809], [-8.377, 15.212, -14.607], [-5.696, 12.427, -14.496], [1.016, 6.056, -14.246], [-4.717, 6.609, -14.637], [-2.498, 8.532, -14.248], [-0.165, 7.985, -13.763], [-3.744, 11.631, -13.414], [-7.443, 12.226, -12.826], [-0.197, 4.6, -12.801], [-11.617, 12.311, -12.745], [-9.47, 13.339, -12.557], [-7.748, 9.99, -12.375], [-3.745, 7.476, -12.636], [-10.559, 10.359, -12.41], [-1.403, 6.662, -12.251], [-2.352, 3.899, -12.089], [2.112, 4.273, -12.119], [-3.786, 9.721, -12.033], [0.006, 2.408, -11.854], [-4.694, 5.438, -12.04], [-6.0, 7.889, -11.826], [-5.485, 11.86, -11.733], [-3.594, 7.549, -10.274], [-5.959, 9.9, -10.004], [-2.015, 2.005, -10.046], [2.053, 2.474, -10.035], [-1.973, 5.389, -9.856], [-5.908, 13.713, -9.877], [-2.132, 9.981, -9.776], [-0.306, 7.798, -9.809], [-7.992, 14.036, -8.435], [0.037, 2.006, -8.43], [0.044, 5.861, -8.344], [-7.944, 10.021, -8.334], [-4.014, 6.038, -8.28], [-4.095, 10.049, -8.215], [-8.025, 8.067, -6.97], [-8.023, 12.043, -7.065], [-4.012, 3.938, -7.037], [-4.005, 8.048, -6.948], [0.05, 0.014, -7.093], [0.034, 3.885, -6.989], [-6.04, 12.027, -5.711], [-10.0, 12.011, -5.733], [-1.982, 7.997, -5.706], [-6.021, 8.004, -5.684], [2.053, 3.996, -5.731], [-1.995, 3.987, -5.732], [-6.003, 10.005, -4.164], [-10.005, 10.005, -4.164], [-2.001, 6.003, -4.164], [-6.003, 6.003, -4.164], [-10.005, 14.007, -4.164], [-2.001, 2.001, -4.164], [-4.002, 10.005, -2.616], [-8.004, 10.005, -2.616], [0.0, 6.003, -2.616], [-4.002, 6.003, -2.616], [-8.004, 14.007, -2.616], [0.0, 2.001, -2.616], [-8.004, 8.004, -1.308], [-8.004, 12.006, -1.308], [-4.002, 4.002, -1.308], [-4.002, 8.004, -1.308], [0.0, 0.0, -1.308], [0.0, 4.002, -1.308], [-6.003, 12.006, 0.0], [-10.005, 12.006, 0.0], [-2.001, 8.004, 0.0], [-6.003, 8.004, 0.0], [2.001, 4.002, 0.0], [-2.001, 4.002, 0.0], [-6.003, 10.005, 1.549], [-10.005, 10.005, 1.549], [-2.001, 6.003, 1.549], [-6.003, 6.003, 1.549], [-10.005, 14.007, 1.549], [-2.001, 2.001, 1.549], [-4.002, 10.005, 3.098], [-8.004, 10.005, 3.098], [0.0, 6.003, 3.098], [-4.002, 6.003, 3.098], [-8.004, 14.007, 3.098], [0.0, 2.001, 3.098], [-8.004, 8.004, 4.406], [-8.004, 12.006, 4.406], [-4.002, 4.002, 4.406], [-4.002, 8.004, 4.406], [0.0, 0.0, 4.406], [0.0, 4.002, 4.406], [-6.02, 11.928, 5.72], [-10.02, 11.923, 5.682], [-2.002, 7.975, 5.738], [-6.019, 8.04, 5.684], [2.018, 4.004, 5.76], [-1.967, 4.037, 5.704], [-2.026, 10.047, 7.198], [-9.954, 13.92, 7.206], [-6.034, 13.911, 7.242], [-1.874, 2.068, 7.286], [-1.923, 5.969, 7.378], [-6.091, 9.954, 7.341], [-4.036, 6.311, 8.766], [0.122, 6.687, 8.764], [-4.027, 10.16, 8.82], [-8.052, 13.521, 8.871], [0.134, 2.109, 8.963], [-8.081, 9.904, 8.974], [0.203, 4.438, 9.386], [-3.685, 8.246, 10.098], [-4.592, 4.695, 10.319], [-10.44, 11.456, 10.28], [2.353, 2.569, 10.366], [-7.311, 11.696, 10.267], [-4.278, 11.991, 10.379], [2.634, 5.079, 10.518], [0.774, 6.778, 11.066], [-1.463, 4.573, 11.322], [-6.196, 5.829, 11.883], [-2.097, 7.078, 11.679], [0.942, 4.281, 12.17], [-4.883, 9.96, 11.876], [-4.581, 7.539, 12.364], [-7.098, 10.663, 12.409], [-5.824, 12.65, 12.445], [1.406, 2.076, 12.612], [-3.708, 5.056, 12.771], [-8.716, 12.575, 12.532], [-7.031, 8.333, 12.56], [-0.953, 2.224, 12.81], [-8.494, 15.331, 12.803], [-10.228, 10.854, 13.24], [0.594, 6.71, 13.44], [-1.136, 5.129, 13.837], [-8.302, 10.127, 14.445], [-5.312, 6.922, 14.453], [1.028, 0.838, 14.562], [-2.303, 3.666, 15.193], [-2.107, 7.755, 14.731], [-4.738, 10.666, 14.858], [1.646, 4.311, 15.162], [-7.788, 13.232, 15.285], [-0.519, 2.48, 16.087], [-3.794, 5.266, 15.978], [-6.611, 8.651, 16.025], [-9.838, 11.262, 16.425], [1.91, 1.824, 17.105], [-1.163, 5.068, 16.82], [-4.164, 7.848, 16.829], [-7.34, 10.924, 17.257], [3.778, 4.038, 17.268], [0.946, 6.852, 17.213], [-2.293, 10.054, 16.902], [-5.144, 12.767, 16.898], [1.159, 4.237, 17.981], [-1.568, 7.598, 17.688], [-4.836, 10.275, 17.809], [-7.51, 13.549, 18.038], [2.746, 2.745, 19.514], [-0.395, 5.839, 19.329], [-3.361, 8.714, 19.265], [-5.925, 12.08, 19.443], [-0.766, 2.293, 19.354], [-3.626, 5.588, 19.247], [-6.817, 8.396, 19.255], [-9.64, 11.458, 19.604], [1.175, 4.316, 20.847], [-1.543, 7.651, 20.777], [-4.787, 10.234, 20.869], [-7.637, 13.362, 21.08], [3.907, 3.923, 21.698], [0.68, 6.767, 21.802], [-2.094, 10.257, 21.22], [-5.166, 12.787, 21.947], [1.859, 1.887, 21.938], [-1.451, 4.92, 21.614], [-3.948, 7.869, 21.853], [-7.347, 10.758, 21.402], [-0.793, 2.412, 22.288], [-3.952, 5.264, 22.494], [-6.382, 8.615, 22.695], [-9.281, 11.579, 23.127]]}, "structure_relaxed_in_r2scan": {"lattice_angstrom": [[4.002, 4.002, 0.0], [-12.006, 12.006, 0.0], [-1.79, 4.699, 38.794]], "species": ["La", "La", "La", "La", "Pd", "Pd", "Pd", "Pd", "Pd", "P", "P", "P", "P", "P", "Pd", "Pd", "P", "Pd", "Pd", "Pd", "Pd", "Pd", "Pd", "Pd", "Pd", "Pd", "Pd", "In", "In", "In", "In", "In", "In", "Pd", "P", "P", "P", "P", "P", "P", "Ga", "Ga", "Ga", "Ga", "Ga", "Ga", "P", "P", "P", "P", "P", "P", "In", "In", "In", "In", "In", "In", "P", "P", "P", "P", "P", "P", "Ga", "Ga", "Ga", "Ga", "Ga", "Ga", "P", "P", "P", "P", "P", "P", "In", "In", "In", "In", "In", "In", "P", "P", "P", "P", "P", "P", "Ga", "Ga", "Ga", "Ga", "Ga", "Ga", "P", "P", "P", "P", "P", "P", "In", "In", "In", "In", "In", "In", "P", "P", "P", "P", "P", "P", "Pd", "Ga", "Ga", "La", "Pd", "Pd", "Ga", "Ga", "Pd", "Ga", "Pd", "Pd", "Pd", "Pd", "P", "P", "Pd", "P", "Pd", "Pd", "Pd", "Pd", "Pd", "P", "P", "Pd", "Pd", "Pd", "Pd", "P", "La", "La", "La", "La", "Pd", "Pd", "Pd", "Pd", "Pd", "Pd", "Pd", "Pd", "Pd", "Pd", "Pd", "Pd", "Pd", "Pd", "Pd", "Pd", "Pd", "Pd", "Pd", "Pd", "La", "La", "La", "La", "Pd", "Pd", "Pd", "Pd", "Pd", "Pd", "Pd", "Pd", "Pd", "Pd", "Pd", "Pd", "Pd", "Pd", "Pd", "Pd"], "cartesian_positions_angstrom": [[-9.256, 11.621, -15.181], [-2.138, 5.577, -15.159], [0.079, 2.485, -15.084], [-5.881, 9.425, -14.828], [-8.498, 15.178, -14.618], [-5.659, 12.435, -14.514], [0.844, 6.024, -14.277], [-4.812, 6.728, -14.694], [-2.505, 8.625, -14.245], [-0.23, 8.004, -13.852], [-3.772, 11.539, -13.399], [-7.442, 12.176, -12.907], [-0.221, 4.571, -12.787], [-11.669, 12.34, -12.831], [-9.469, 13.24, -12.502], [-7.85, 10.022, -12.235], [-3.748, 7.477, -12.711], [-10.689, 10.344, -12.427], [-1.419, 6.656, -12.321], [-2.372, 3.84, -12.106], [2.093, 4.245, -12.128], [-3.822, 9.682, -12.017], [0.02, 2.385, -11.861], [-4.661, 5.449, -12.068], [-6.023, 7.887, -11.872], [-5.518, 11.835, -11.786], [-3.543, 7.477, -10.366], [-5.917, 9.876, -9.992], [-2.009, 1.995, -10.023], [2.046, 2.446, -10.01], [-1.972, 5.332, -9.874], [-5.881, 13.704, -9.914], [-2.083, 9.92, -9.779], [-0.306, 7.723, -9.823], [-7.969, 14.023, -8.437], [0.03, 1.997, -8.396], [0.048, 5.812, -8.342], [-7.923, 10.015, -8.345], [-4.0, 6.109, -8.265], [-4.056, 10.062, -8.214], [-8.01, 8.07, -6.974], [-8.013, 12.036, -7.068], [-4.0, 3.954, -7.097], [-3.991, 8.073, -6.924], [0.053, -0.002, -7.086], [0.024, 3.875, -6.96], [-6.03, 12.025, -5.714], [-9.99, 12.007, -5.732], [-1.955, 8.004, -5.711], [-6.013, 8.013, -5.675], [2.057, 3.992, -5.722], [-2.011, 3.985, -5.728], [-6.003, 10.005, -4.164], [-10.005, 10.005, -4.164], [-2.001, 6.003, -4.164], [-6.003, 6.003, -4.164], [-10.005, 14.007, -4.164], [-2.001, 2.001, -4.164], [-4.002, 10.005, -2.616], [-8.004, 10.005, -2.616], [0.0, 6.003, -2.616], [-4.002, 6.003, -2.616], [-8.004, 14.007, -2.616], [0.0, 2.001, -2.616], [-8.004, 8.004, -1.308], [-8.004, 12.006, -1.308], [-4.002, 4.002, -1.308], [-4.002, 8.004, -1.308], [0.0, 0.0, -1.308], [0.0, 4.002, -1.308], [-6.003, 12.006, 0.0], [-10.005, 12.006, 0.0], [-2.001, 8.004, 0.0], [-6.003, 8.004, 0.0], [2.001, 4.002, 0.0], [-2.001, 4.002, 0.0], [-6.003, 10.005, 1.549], [-10.005, 10.005, 1.549], [-2.001, 6.003, 1.549], [-6.003, 6.003, 1.549], [-10.005, 14.007, 1.549], [-2.001, 2.001, 1.549], [-4.002, 10.005, 3.098], [-8.004, 10.005, 3.098], [0.0, 6.003, 3.098], [-4.002, 6.003, 3.098], [-8.004, 14.007, 3.098], [0.0, 2.001, 3.098], [-8.004, 8.004, 4.406], [-8.004, 12.006, 4.406], [-4.002, 4.002, 4.406], [-4.002, 8.004, 4.406], [0.0, 0.0, 4.406], [0.0, 4.002, 4.406], [-6.024, 11.935, 5.728], [-10.021, 11.91, 5.688], [-2.002, 7.998, 5.724], [-6.021, 8.049, 5.679], [2.012, 4.011, 5.764], [-1.973, 4.031, 5.707], [-2.057, 10.062, 7.191], [-9.95, 13.915, 7.199], [-6.055, 13.902, 7.274], [-1.88, 2.066, 7.306], [-1.946, 5.993, 7.328], [-6.157, 9.957, 7.341], [-4.043, 6.29, 8.727], [0.077, 6.584, 8.782], [-4.06, 10.134, 8.789], [-8.088, 13.539, 8.892], [0.124, 2.023, 8.974], [-8.102, 9.867, 9.015], [0.185, 4.356, 9.49], [-3.73, 8.222, 10.06], [-4.563, 4.606, 10.208], [-10.461, 11.48, 10.288], [2.333, 2.544, 10.437], [-7.4, 11.687, 10.315], [-4.211, 11.892, 10.418], [2.586, 5.038, 10.539], [0.765, 6.766, 11.153], [-1.471, 4.609, 11.435], [-6.151, 5.921, 11.682], [-2.115, 7.166, 11.671], [0.92, 4.281, 12.296], [-4.813, 9.889, 12.077], [-4.538, 7.502, 12.335], [-7.081, 10.682, 12.432], [-5.762, 12.631, 12.4], [1.418, 2.048, 12.669], [-3.694, 5.108, 12.708], [-8.672, 12.591, 12.59], [-6.994, 8.346, 12.571], [-0.93, 2.195, 12.783], [-8.471, 15.357, 12.798], [-10.194, 10.83, 13.222], [0.557, 6.743, 13.509], [-1.142, 5.187, 13.997], [-8.272, 10.126, 14.468], [-5.251, 6.972, 14.431], [1.041, 0.826, 14.608], [-2.32, 3.651, 15.188], [-2.099, 7.902, 14.706], [-4.745, 10.743, 14.989], [1.667, 4.298, 15.194], [-7.713, 13.345, 15.328], [-0.526, 2.471, 16.053], [-3.663, 5.369, 15.954], [-6.632, 8.592, 16.042], [-9.708, 11.381, 16.5], [1.874, 1.894, 17.16], [-1.116, 4.992, 16.897], [-4.172, 7.909, 16.847], [-7.19, 10.958, 17.154], [3.827, 4.012, 17.214], [0.922, 6.874, 17.194], [-2.207, 10.013, 16.873], [-5.099, 12.899, 17.025], [1.255, 4.332, 18.02], [-1.596, 7.523, 17.662], [-4.719, 10.37, 17.862], [-7.553, 13.508, 18.062], [2.842, 2.847, 19.524], [-0.366, 5.862, 19.358], [-3.241, 8.796, 19.25], [-5.957, 12.075, 19.468], [-0.704, 2.346, 19.355], [-3.601, 5.538, 19.225], [-6.744, 8.399, 19.217], [-9.634, 11.442, 19.609], [1.247, 4.374, 20.867], [-1.561, 7.615, 20.816], [-4.764, 10.263, 20.858], [-7.627, 13.383, 21.1], [3.91, 3.934, 21.764], [0.714, 6.821, 21.764], [-2.087, 10.217, 21.299], [-5.143, 12.808, 21.965], [1.849, 1.903, 21.879], [-1.379, 4.897, 21.636], [-3.987, 7.876, 21.78], [-7.343, 10.774, 21.428], [-0.795, 2.393, 22.37], [-3.878, 5.297, 22.506], [-6.385, 8.626, 22.651], [-9.304, 11.565, 23.122]]}}], "notes_on_the_results": {"notes": ["in cells 1, 2, 3 and 4 the two interfaces together are rich in the semiconductor's anions, as the search could choose among a face's endings and add atoms; a real contact with fewer to draw on could have another barrier", "in all of its cells the two crystals have mixed, so the interface isn't abrupt: the barrier there is that of the mixed layer found, and not of the contact's own crystal and face, and the interface energy includes the heat of that reaction, as far as this thin cell and short search let it go", "the search could add or remove atoms at the chemical potentials given, as if from a reservoir, and the interface energy includes what that gained; had the two crystals been their only source, with pure elements left over or the alloy's proportions shifted, the same cells would give 0.03 J/m², or less if those elements reacted in turn", "along (001) this ordered alloy is a stack of pure planes, and the search tried only three of each face's four endings, so which parent compound's layer meets the contact, and a surplus of up to a plane, may come from that limit or from only a slight preference"]}, "run_times": ["structure search with the learned potential PET-MAD, 4 runs (144 to 186 atoms): 558 to 1,125 s each on 16 vCPUs (AMD EPYC, Intel Xeon).", "r²SCAN relaxation in our DFT code, 4 runs (144 to 186 atoms): 203 to 696 s each on 16 vCPUs (AMD EPYC, Intel Xeon).", "r²SCAN single point in our DFT code (144 atoms): 985 s on 16 vCPUs (AMD EPYC).", "r²SCAN single point in our DFT code (148 atoms): 178 s on 16 vCPUs (AMD EPYC).", "r²SCAN single point in our DFT code, 2 runs (183 to 186 atoms): 184 to 485 s each on 60 vCPUs (AMD EPYC, Intel Xeon)."]}